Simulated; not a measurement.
{"title": "Diffusion of Bi through Zr, by vacancies", "series": ["Bi in elemental metals, on the host's site", "Guests in Zr, on the host's site"], "method": "Plane-wave PAW DFT in our DFT code, in a neutral periodic cell of the ideal crystal, of fixed size, at 0 K, with no zero-point energy or spin–orbit coupling. The learned potential PET-MAD-S 1.6 proposed starting structures, and gives none of the values. r²SCAN relaxed them with quicker settings: a 2×2×2 k-mesh, a smearing of 0.2 eV, coarser grids, larger cores for a host's late metals, and plane waves that fade out around 390 eV. r²SCAN's energies are single points at those structures, on a 5×5×4 mesh (interpolated from a coarser one) with that cutoff at 390 eV and a search for lower electronic and magnetic states, and are extrapolated from a smearing of 0.1 eV to none. PBEsol, RPBE and optB86b-vdW gave single points on the coarse mesh, with spin only where r²SCAN has moments and with those structures stretched to each one's own lattice, and take r²SCAN's correction for the mesh.", "search": "The potential found 7 forms and tried 29 paths between them. r²SCAN then made 8 relaxations, screened the saddles that could matter by single points, and made 5 climbing-image elastic bands, from bent starts. No saddle's vibrations were calculated. The search allows one vacancy, within 5.8 Å of the guest, and at most one host atom on a wrong site, so it leaves out clusters of vacancies. This is diffusion through the perfect lattice, while in a real film grain boundaries are often much faster.", "definitions": "The migration barrier is the highest saddle of the lowest path found on which the guest can travel without end, over the defect's lowest form. The pair has to travel as a whole, so the vacancy must also get round the guest, or leave it and come back. A binding energy is positive where the two attract. The activation energies are the highest saddle over the lone guest on its site, with and without the cost of making the vacancy, and hold at low temperature while few guests are paired. But where a vacancy costs less than the binding energy, most guests on these sites are paired in equilibrium, so the one with equilibrium vacancies counts from the pair, and equals the migration barrier. Clusters aren't allowed for. A guest that prefers another sort of site has to pay that difference too. A removed host atom joins the host. A relaxation volume is by how much the defect would swell the crystal at a fixed shape (which the bulk modulus also assumes), and directions are on the conventional cell's three axes.", "known_errors": "Against measurements, the main method's activation energies were 7% off on average (0.23 eV, and at worst 32% too low, for Pt in Pt) for self-diffusion in 9 metals, and 6% off on average (0.22 eV, and at worst 17% too high, for Al in Zr) for 14 solutes in Ni, W, Ti and Zr. Differences between guests in one host were off by 0.28 eV, which is 74% of their mean size, and 10 of the 11 over 0.3 eV had the right sign. That misses our mark for the differences. The barrier wasn't checked apart from the other terms. In tests, a final mesh 1.6 times as dense moved 9 barriers by 0.01 eV on average (0.4% of their size, and 0.03 eV at most), and 21 vacancies' formation energies by 0.03 eV on average (1.4% of their size, and 0.13 eV at most). Cells of twice the size moved 14 barriers by 0.09 eV on average (3.0% of their size, and 0.39 eV at most), and 12 vacancies' formation energies by 0.07 eV on average (2.3% of their size, and 0.29 eV at most). VASP in our DFT code's place moved 7 barriers by 0.01 eV on average (0.3% of their size, and 0.02 eV at most), and 4 vacancies' formation energies by 0.01 eV on average (0.3% of their size, and 0.02 eV at most). The search can miss a lower path or form. Of 53 routes that a test searched again, twice as hard and with other potentials, 4 ended with a saddle or a resting form over 0.1 eV lower, and 2 with one that much higher, by up to 23% of the barrier. Binding energies are less sure in proportion. The denser mesh moved 7 of them by 0.03 eV on average (9% of their size, and 0.06 eV at most), and the larger cells moved 10 by 0.04 eV (10%, and 0.14 eV at most).", "host": {"name": "Zr", "structure": "hexagonal close-packed", "space_group": "P6_3/mmc (194)", "r²SCAN lattice constants, Å": [3.245, 3.245, 5.155], "r²SCAN bulk modulus, GPa": 95, "supercell": "96 sites, at least 12.98 Å from their images"}, "values": {"migration barrier, eV": {"r²SCAN": 0.79, "PBEsol": 0.76, "RPBE": 0.7, "optB86b-vdW": 0.72}, "vacancy's formation energy, eV": {"r²SCAN": 2.29, "PBEsol": 2.18, "RPBE": 2.05, "optB86b-vdW": 2.17}, "activation energy with equilibrium vacancies, eV": {"r²SCAN": 2.76, "PBEsol": 2.69, "RPBE": 2.49, "optB86b-vdW": 2.62}, "binding energy of the lowest pair, eV": {"r²SCAN": 0.32, "PBEsol": 0.25, "RPBE": 0.27, "optB86b-vdW": 0.26}, "activation energy at a fixed concentration of vacancies, eV": {"r²SCAN": 0.47, "PBEsol": 0.51, "RPBE": 0.44, "optB86b-vdW": 0.46}, "r²SCAN binding energy of a pair 5.59 Å apart, partly with the quicker settings, eV": -0.07, "the path's highest hop that moves the guest": {"in which": "the guest moves 3.11 Å", "its top over the lowest pair, eV": {"r²SCAN": 0.79, "PBEsol": 0.76, "RPBE": 0.66, "optB86b-vdW": 0.72}}, "directions": "That barrier is for travel within the (0 0 1) plane or any equivalent. A vacancy that goes further than 5.8 Å from the guest wasn't tried, and might open more directions at that barrier.", "migration barrier in all three dimensions (an upper bound), eV": {"r²SCAN": 1.05, "PBEsol": 0.92, "RPBE": 0.83, "optB86b-vdW": 0.88}, "agreement": "r²SCAN, PBEsol, RPBE and optB86b-vdW put the migration barrier from 0.70 to 0.79 eV, a spread of 11% of r²SCAN's value."}, "rates": {"about": "Each is log₁₀ of a rate in s⁻¹, as ν exp(−E/kT) with that functional's energy. ν is 1.3 THz, the frequency in a sine-shaped well of the limiting hop's r²SCAN height, length and mass. That leaves out the entropy and the number of equivalent hops, which can add two or more decades, and an error of 0.1 eV is 0.75 decades at 400 °C.", "one pair's passages over the highest saddle": {"100 °C": {"r²SCAN": 1.5, "PBEsol": 1.9, "RPBE": 2.6, "optB86b-vdW": 2.5}, "400 °C": {"r²SCAN": 6.2, "PBEsol": 6.4, "RPBE": 6.8, "optB86b-vdW": 6.8}, "800 °C": {"r²SCAN": 8.4, "PBEsol": 8.6, "RPBE": 8.8, "optB86b-vdW": 8.8}}, "one guest atom's, with equilibrium vacancies": {"100 °C": {"r²SCAN": -25.2, "PBEsol": -24.2, "RPBE": -21.5, "optB86b-vdW": -23.3}, "400 °C": {"r²SCAN": -8.6, "PBEsol": -8.0, "RPBE": -6.5, "optB86b-vdW": -7.5}, "800 °C": {"r²SCAN": -0.9, "PBEsol": -0.5, "RPBE": 0.4, "optB86b-vdW": -0.2}}}, "the lowest form, in r²SCAN": {"form": "The guest is on a site of Zr, 0.06 Å from its centre. Empty site: Zr (3.1 Å from the guest).", "guest's nearest atoms' distances, Å": {"Zr": [3.14, 3.14, 3.17, 3.17, 3.18, 3.22, 3.22, 3.26, 3.26, 3.26, 3.26]}, "guest's moment, μB": 0.0, "relaxation volume, Å³": -10.4, "atoms around the guest (x y z from it, Å)": "Zr -1.55 -0.99 2.55; Zr 0.08 1.83 2.55; Zr 1.53 -2.78 0.03; Zr 3.17 0.07 0.03; Zr 1.61 -0.93 -2.58; Zr -1.63 -0.90 -2.62; Zr -0.04 1.87 -2.62; Zr -3.26 0.04 -0.03; Zr -1.67 2.80 -0.04; Zr 1.61 2.83 -0.07; Zr -1.65 -2.81 -0.07"}, "the highest saddle, in r²SCAN": {"on a hop in which": "the guest moves 3.11 Å", "guest's nearest atoms' distances, Å": {"Zr": [2.93, 3.03, 3.04, 3.07, 3.39, 3.39, 3.4, 3.41]}, "guest's moment, μB": 0.0, "relaxation volume, Å³": -6.7, "atoms around the guest (x y z from it, Å)": "Zr 0.01 2.93 0.00; Zr 0.02 -1.38 -2.70; Zr 0.02 -1.38 2.70; Zr 0.01 -3.07 0.00; Zr -1.60 1.62 -2.50; Zr -1.60 1.62 2.51; Zr 1.63 1.62 -2.51; Zr 1.63 1.61 2.52"}, "path": {"about": "Energies here are r²SCAN's with the quicker settings, over form A, which is the lowest with the final ones. These hops can be repeated without end, and each round advances the guest by 2.81 Å along [2 1 0] on average.", "forms": {"A": {"energy, eV": 0.0, "form": "The guest is on a site of Zr, 0.06 Å from its centre. Empty site: Zr (3.1 Å from the guest)."}, "B": {"energy, eV": 0.07, "form": "The guest is on a site of Zr, 0.07 Å from its centre. Empty site: Zr (3.2 Å from the guest)."}}, "hops": [{"from": "B", "to": "B", "in which": "the guest moves 3.11 Å", "top, eV": 0.78}, {"from": "B", "to": "B", "in which": "an atom of Zr moves 3.09 Å", "top, eV": 0.72}, {"from": "B", "to": "B", "in which": "an atom of Zr moves 3.25 Å", "top, eV": 0.75}]}, "run_times": ["r²SCAN relaxation of the perfect supercell, in our DFT code (96 atoms): 91 s on 16 vCPUs (AMD EPYC).", "r²SCAN single points at the full cutoff, on the fine mesh with a search for lower electronic states, and on the coarse mesh, in our DFT code, 2 runs (95 to 96 atoms): 557 to 639 s each on 16 vCPUs (AMD EPYC).", "single points in PBEsol, RPBE, optB86b-vdW, in our DFT code, 2 runs (95 to 96 atoms): 147 to 154 s each on 8 vCPUs (AMD EPYC).", "relaxations of a reference crystal or molecule in each functional, in our DFT code, 4 runs (2 to 6 atoms): 6 to 50 s each on 8 vCPUs (AMD EPYC, Intel Xeon 6975P-C).", "a search for forms and paths with the learned potential PET-MAD-S 1.6, which only proposes structures (95 atoms): 205 s on 8 vCPUs (AMD EPYC).", "a stretch of the search for the lowest path, which is many r²SCAN relaxations and elastic bands, in our DFT code (95 atoms): 110 s on one H100.", "r²SCAN single points at the full cutoff, on the fine mesh with a search for lower electronic states, and on the coarse mesh, in our DFT code, 8 runs (95 to 96 atoms): 35 to 67 s each on one H100.", "single points in PBEsol, RPBE, optB86b-vdW, in our DFT code, 2 runs (95 to 96 atoms): 14 to 80 s each on one H100.", "a search for single sites' forms with the learned potential PET-MAD-S 1.6, which only proposes structures, 2 runs (95 to 96 atoms): 52 to 129 s each on 4 vCPUs (AMD EPYC, Intel Xeon).", "r²SCAN relaxations of one site, in our DFT code, 2 runs (95 to 96 atoms): 86 to 187 s each on 8 vCPUs (AMD EPYC, AMD EPYC 9755)."]}